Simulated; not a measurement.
{"formula": "ZrPd5In4", "space_group": "P4/mmm", "property": "relaxed structure and formation energy", "method": {"name": "r²SCAN", "program": "dft", "known_error": "On alloys and other crystals with few anions or none in our tests, it missed measured formation enthalpies by 0.05 eV per atom and volumes by 1.5% on average. Its competing phases and elements may have used any of our builds. Put on one zero, their energies agreed within 0.13 meV per atom in nine of ten, but about one magnetic run in fifty ended in another state."}, "notes": ["A learned potential took the relaxation's first steps, and DFT finished it. No distortion of lower symmetry was looked for, except any that an order of spins or orbitals brings, so the crystal may be unstable against one.", "The hull is built from a list of measured and predicted phases of these elements, in the same method. Most of those were relaxed by a learned potential and then loosely by DFT, which in a few left the potential's cell as it was.", "In our tests the cohesive energies of 22 transition metals missed by 0.4 eV per atom on average, and a compound carries its elements' errors in proportion.", "The states at the Fermi level are averaged over about 0.1 eV.", "A label such as Pd1 counts that element's sites, in the structure's order.", "The formation energy is relative to ω-Zr (lower in r²SCAN than its usual form), fcc Pd (ferromagnetic in r²SCAN, unlike the real metal; the moments lower that metal by about 10 meV per Pd atom) and tetragonal In.", "Our list of phases has no other structure of this formula, so none was compared."], "structure": {"cell": {"a": 3.346, "c": 15.925}, "sites": [["Zr", "1a", 0, 0, 0], ["Pd", "1d", 0.5, 0.5, 0.5], ["Pd", "2h", 0.5, 0.5, 0.0951], ["Pd", "2h", 0.5, 0.5, 0.3029], ["In", "2g", 0, 0, 0.201], ["In", "2g", 0, 0, 0.4003]], "relaxed_in": "r²SCAN", "before_relaxation": {"source": "a calculated one from the Alexandria database", "space_group": "P4/mmm", "cell": {"a": 3.376, "c": 16.079}, "sites": [["Zr", "1a", 0, 0, 0], ["Pd", "1d", 0.5, 0.5, 0.5], ["Pd", "2h", 0.5, 0.5, 0.0944], ["Pd", "2h", 0.5, 0.5, 0.302], ["In", "2g", 0, 0, 0.2002], ["In", "2g", 0, 0, 0.4001]]}}, "values": {"formation_energy_eV_per_atom": -0.589, "energy_above_hull_meV_per_atom": 68, "cohesive_energy_eV_per_atom": 4.17, "band_gap_eV": 0.0, "states_at_fermi_level_per_eV_per_atom": 0.39, "unenhanced_sommerfeld_coefficient_mJ_per_K2_per_mol_of_atoms": 0.92, "density_g_per_cm3": 10.08, "volume_Å3_per_atom": 17.83, "magnetic_order": "none", "dimensions_of_bonding": 3, "is_polar": false, "nearest_neighbours_Å": {"Zr–Pd": 2.81, "Pd–In": 2.83}, "neighbours": {"Zr": "8 Pd at 2.81 Å, 2 In at 3.20 Å and 4 Zr at 3.35 Å", "Pd1": "8 In at 2.85 Å and 6 Pd (2 at 3.14 and 4 at 3.35 Å)", "Pd2": "4 Zr at 2.81 Å, 4 In at 2.91 Å and 6 Pd (1 at 3.03, 1 at 3.31 and 4 at 3.35 Å)", "Pd3": "8 In (4 at 2.83 and 4 at 2.87 Å) and 6 Pd (1 at 3.14, 1 at 3.31 and 4 at 3.35 Å)", "In1": "8 Pd (4 at 2.87 and 4 at 2.91 Å), 5 In (1 at 3.17 and 4 at 3.35 Å) and 1 Zr at 3.20 Å", "In2": "8 Pd (4 at 2.83 and 4 at 2.85 Å) and 2 In at 3.17 and 3.18 Å"}, "lowest_mixture_of_other_formulas": [{"formula": "Pd2In3", "space_group": "P-3m1", "share_of_atoms": 0.6, "formation_energy_eV_per_atom": -0.556, "structure_is_from": "the Materials Project"}, {"formula": "ZrPd3", "space_group": "P6_3/mmc", "share_of_atoms": 0.24, "formation_energy_eV_per_atom": -0.847, "structure_is_from": "the Materials Project"}, {"formula": "Pd2ZrIn", "space_group": "Fm-3m", "share_of_atoms": 0.16, "formation_energy_eV_per_atom": -0.752, "structure_is_from": "the Materials Project"}], "energy_above_that_mixture_meV_per_atom": 68}, "notes_on_the_results": {"notes": ["No lower state came from starting with parallel or opposed spins."]}, "run_times": {"relaxation_and_ground_state": ["The learned potential PET-MAD, first guess at the structure, which DFT may not use (10 atoms): 17 s on 4 vCPUs (AMD EPYC).", "r²SCAN single point, 6 runs (10 atoms): from 12 s to 35 s (both of those: 256 k-points, spin-polarised, light settings) on 4 vCPUs (Intel Xeon), summing to 2.3 min.", "r²SCAN single point, 4 runs (20 atoms, 128 k-points, spin-polarised, light settings): 9 to 33 s each on 16 vCPUs, summing to 67 s.", "r²SCAN relaxation (10 atoms, 256 k-points, 5 steps): 10 s on 16 vCPUs (Intel Xeon).", "r²SCAN single point with band energies (10 atoms, 288 k-points, bands at 141 k-points): 13 s on 16 vCPUs (Intel Xeon).", "Together these used 34 vCPU-minutes."]}}